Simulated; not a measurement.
{"formula": "Y2PtAg", "space_group": "Amm2", "property": "relaxed structure and formation energy", "method": {"name": "r²SCAN", "program": "our DFT code", "known_error": "On alloys and other crystals with few anions or none in our tests, it missed measured formation enthalpies by 0.05 eV per atom and volumes by 1.5% on average. Its competing phases and elements may have used any of our builds. Put on one zero, their energies agreed within 0.13 meV per atom in nine of ten, but about one magnetic run in fifty ended in another state."}, "notes": ["A learned potential took the relaxation's first steps, and DFT finished it. No distortion of lower symmetry was looked for, except any that an order of spins or orbitals brings, so the crystal may be unstable against one.", "The values with spin–orbit coupling rest on a further run, with no atom moved. All the others leave it out. In our tests on six compounds, our DFT code and VASP differed by 0.01 eV per atom on average in the coupling's effect on the formation energy.", "The hull is built from a list of measured and predicted phases of these elements, in the same method. Most of those were relaxed by a learned potential and then loosely by DFT, which in a few left the potential's cell as it was.", "In our tests the cohesive energies of 22 transition metals missed by 0.4 eV per atom on average, and a compound carries its elements' errors in proportion.", "The states at the Fermi level are averaged over about 0.1 eV.", "A label such as Y1 counts that element's sites, in the structure's order.", "The formation energy is relative to hcp Y (ferromagnetic in r²SCAN, unlike the real metal; the moments lower that metal by about 40 meV per Y atom), fcc Pt and fcc Ag."], "values": {"formation_energy_eV_per_atom": -0.827, "energy_above_hull_meV_per_atom": 24, "cohesive_energy_eV_per_atom": 5.02, "band_gap_eV": 0.0, "states_at_fermi_level_per_eV_per_atom": 0.56, "unenhanced_sommerfeld_coefficient_mJ_per_K2_per_mol_of_atoms": 1.32, "density_g_per_cm3": 8.59, "volume_Å3_per_atom": 23.22, "magnetic_order": "none", "formation_energy_with_spin_orbit_eV_per_atom": -0.815, "band_gap_with_spin_orbit_eV": 0.0, "states_at_fermi_level_with_spin_orbit_per_eV_per_atom": 0.55, "dimensions_of_bonding": 3, "is_polar": true, "nearest_neighbours_Å": {"Pt–Ag": 2.91, "Y–Pt": 2.95, "Y–Ag": 2.98}, "neighbours": {"Y1": "3 Pt (1 at 2.95 and 2 at 3.04 Å) and 4 Ag at 3.04 Å", "Y2": "3 Ag (1 at 2.98 and 2 at 3.02 Å) and 4 Pt at 3.03 Å", "Pt": "2 Ag at 2.91 Å and 7 Y (1 at 2.95, 4 at 3.03 and 2 at 3.04 Å)", "Ag": "2 Pt at 2.91 Å and 7 Y (1 at 2.98, 2 at 3.02 and 4 at 3.04 Å)"}, "shortest_distances_of_other_pairs_Å": {"Y–Y": 3.73, "Pt–Pt": 3.8, "Ag–Ag": 3.8}, "lowest_mixture_of_other_formulas": [{"formula": "Y4Pt3Ag", "space_group": "Pm", "share_of_atoms": 0.667, "formation_energy_eV_per_atom": -1.104, "structure_is_by_analogy": true}, {"formula": "YAg", "space_group": "Pm-3m", "share_of_atoms": 0.333, "formation_energy_eV_per_atom": -0.323, "structure_is_from": "the Materials Project"}], "energy_above_that_mixture_meV_per_atom": 16}, "structure": {"cell": {"a": 4.599, "b": 3.798, "c": 10.638}, "sites": [["Y", "2a", 0, 0, 0], ["Y", "2b", 0.5, 0, 0.2758], ["Pt", "2a", 0, 0, 0.7229], ["Ag", "2b", 0.5, 0, 0.5556]], "relaxed_in": "r²SCAN", "before_relaxation": {"source": "a calculated one from the Alexandria database", "space_group": "Amm2", "cell": {"a": 4.635, "b": 3.796, "c": 10.722}, "sites": [["Y", "2a", 0, 0, 0], ["Y", "2b", 0.5, 0, 0.2773], ["Pt", "2a", 0, 0, 0.7241], ["Ag", "2b", 0.5, 0, 0.5562]]}}, "notes_on_the_results": {"notes": ["The crystal lies 24 meV per atom above another structure of this formula, one built by analogy with a form of Nd₂PtAg, in space group P2_1/m. That structure has a formation energy of −0.851 eV per atom and 23.2 Å³ per atom, and is listed with 8 atoms in its primitive cell. On its own mesh of k-points, that structure's gap is zero in r²SCAN.", "No lower state came from starting with parallel or opposed spins."]}, "run_times": {"relaxation_and_ground_state": ["The learned potential PET-MAD, first guess at the structure, which DFT may not use (4 atoms): 12 s on 4 vCPUs (Intel Xeon).", "Our DFT code, r²SCAN single point, 11 runs: from 8 s (4 atoms, 420 k-points, light settings) to 38 s (8 atoms, 192 k-points, spin-polarised, light settings) on 4 vCPUs (Intel Xeon), summing to 3.7 min.", "Our DFT code, r²SCAN relaxation (4 atoms, 420 k-points, 6 steps): 22 s on 4 vCPUs (Intel Xeon).", "Our DFT code, r²SCAN relaxation (4 atoms, 2,352 k-points, 6 steps): 26 s on 16 vCPUs (Intel Xeon).", "Our DFT code, r²SCAN single point with band energies (4 atoms, 480 k-points, bands at 396 k-points): 24 s on 4 vCPUs (Intel Xeon).", "Our DFT code, r²SCAN single point with density of states (4 atoms, 1,944 k-points): 23 s on 16 vCPUs (Intel Xeon).", "Our DFT code, r²SCAN+SOC single point with density of states (4 atoms, 1,944 k-points): 43 s on 16 vCPUs (Intel Xeon).", "Together these used 43 vCPU-minutes."]}}